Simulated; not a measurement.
{"formula": "Y5PSe4", "space_group": "I4/mmm", "property": "plasma frequency and Fermi velocity", "method": {"name": "r²SCAN", "program": "The DFT code and BoltzTraP2 26.3.1", "known_error": "In our tests on 28 metals, its plasma frequencies missed the measured ones by 13% in the median and were mostly too high, most of all in the magnets Fe and FeSn, at 1.7 and 2.6 times the measured."}, "notes": ["BoltzTraP2 interpolated the bands from 245 irreducible k-points. The sums over the Fermi surface are at 300 K, without spin–orbit coupling. The plasma frequency is Drude's, unscreened. All electrons are taken to have one mean free path λ, which isn't calculated. Correlations that make electrons heavier are left out."], "values": {"plasma_frequency_eV": 4.52, "rms_fermi_velocity_1e5_m_per_s": 6.79, "resistivity_times_mean_free_path_1e-16_ohm_m2": 17.1, "lowest_plasma_frequency_eV": 3.13, "highest_plasma_frequency_eV": 5.08, "resistivity_times_mean_free_path_along_best_axis_1e-16_ohm_m2": 13.9, "resistivity_times_mean_free_path_along_worst_axis_1e-16_ohm_m2": 32.3}, "structure": {"cell": {"a": 4.042, "c": 29.036}, "sites": [["Y", "2a", 0, 0, 0], ["Y", "4e", 0, 0, 0.205], ["Y", "4e", 0, 0, 0.4068], ["P", "2b", 0, 0, 0.5], ["Se", "4e", 0, 0, 0.102], ["Se", "4e", 0, 0, 0.3043]], "relaxed_in": "r²SCAN", "starting_structure": "a calculated one from the Alexandria database"}, "ground_state": {"method": "r²SCAN", "program": "dft", "energy_above_hull_meV_per_atom": 26, "magnetic_order": "none"}, "notes_on_the_results": {"notes": ["The plasma frequency is 5.08 eV in the ab plane and 3.13 along c, with a root mean square of 4.52. On their own k-mesh, these sums have 0.40 states per eV and atom at the Fermi level.", "The resistivity times λ is 13.9 × 10⁻¹⁶ Ω m² in the ab plane and 32.3 along c, with a harmonic mean of 17.1."]}, "run_times": {"this_property": ["r²SCAN single point with band energies (10 atoms, 200 k-points, bands at 45 k-points): 16 s on 4 vCPUs (AMD EPYC).", "r²SCAN single point with band energies, 4 runs (10 atoms, 200 k-points): from 9 s (bands at 106 k-points) to 25 s (bands at 320 k-points) on 16 vCPUs (AMD EPYC), summing to 62 s.", "BoltzTraP2, band interpolation and Boltzmann transport, 3 runs (10 atoms, 7 bands): from 5 s (45 irreducible k-points) to 6 s (245 irreducible k-points) on 4 vCPUs (AMD EPYC), summing to 16 s.", "Together these used 19 vCPU-minutes."]}}